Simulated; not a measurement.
{"formula": "Ca2Al", "space_group": "I4/mmm", "property": "plasma frequency and Fermi velocity", "method": {"name": "r²SCAN", "program": "The DFT code and BoltzTraP2 26.3.1", "known_error": "In our tests on 28 metals, its plasma frequencies missed the measured ones by 13% in the median and were mostly too high, most of all in the magnets Fe and FeSn, at 1.7 and 2.6 times the measured."}, "notes": ["BoltzTraP2 interpolated the bands from 300 irreducible k-points. The sums over the Fermi surface are at 300 K, without spin–orbit coupling. The plasma frequency is Drude's, unscreened. All electrons are taken to have one mean free path λ, which isn't calculated. Correlations that make electrons heavier are left out.", "These are the figures of the magnetic order that is given, and can change much with that order."], "structure": {"cell": {"a": 3.711, "c": 13.622}, "sites": [["Ca", "4e", 0, 0, 0.3635], ["Al", "2a", 0, 0, 0]], "relaxed_in": "r²SCAN", "starting_structure": "a calculated one from the Alexandria database"}, "values": {"plasma_frequency_eV": 3.72, "rms_fermi_velocity_1e5_m_per_s": 6.57, "resistivity_times_mean_free_path_1e-16_ohm_m2": 24.6, "lowest_plasma_frequency_eV": 2.71, "highest_plasma_frequency_eV": 4.14, "resistivity_times_mean_free_path_along_best_axis_1e-16_ohm_m2": 20.5, "resistivity_times_mean_free_path_along_worst_axis_1e-16_ohm_m2": 41.1}, "ground_state": {"method": "r²SCAN", "program": "dft", "energy_above_hull_meV_per_atom": null, "magnetic_order": "antiferromagnetic"}, "notes_on_the_results": {"notes": ["The plasma frequency is 4.14 eV in the ab plane and 2.71 along c, with a root mean square of 3.72. On their own k-mesh, these sums have 0.38 states per eV and atom at the Fermi level.", "The resistivity times λ is 20.5 × 10⁻¹⁶ Ω m² in the ab plane and 41.1 along c, with a harmonic mean of 24.6.", "The remaining notes are on the crystal's structure and ground state.", "The spin density's absolute value adds up to 0.47 μB per formula unit, and the moments within atomic spheres, without their signs, to 0.08. Before it's relaxed, this state lies 1.2 meV per atom below the one without spin, and 1.3 on a finer k-mesh. DFT often gives a metal weak moments that the real one lacks, so this one's may not be real.", "The energy above the hull has no value, since the competing phases weren't searched for spins that no one atom holds, which could lower them too. The crystal's state without spin lies at least 55 meV per atom above the hull, by our list of measured and predicted phases in the same method, and perhaps much more. Another structure of this formula, one built by analogy with a form of Ca₂In, in space group Pnma, lies 19 meV per atom below the crystal's state without spin."]}, "run_times": {"this_property": ["r²SCAN single point with band energies, 5 runs (6 atoms, 1,176 k-points, spin-polarised): from 66 s (bands at 300 k-points) to 2.3 min (bands at 128 k-points) on 4 vCPUs (Intel Xeon), summing to 9.2 min.", "BoltzTraP2, band interpolation and Boltzmann transport, 3 runs (6 atoms): from 13 s (10 bands, 56 irreducible k-points) to 18 s (12 bands, 300 irreducible k-points) on 4 vCPUs, summing to 44 s.", "Together these used 40 vCPU-minutes."]}}